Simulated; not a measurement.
{"formula": "La2Mo2O7", "space_group": "Pnnm", "property": "pair of antisites", "of": {"defect": "La and Mo on each other's sites", "charge": 0}, "method": {"name": "r²SCAN+U (U = 2.7 eV on Mo) supercell, relaxed in a fixed cell", "program": "dft", "known_error": "It wasn't checked against measurement; in seven tests a larger cell changed it by up to 0.34 eV, and may change it by more where the two atoms aren't neighbours or leave their sites."}, "notes": ["Two nearby atoms of unlike elements, from among La and Mo, were exchanged in an antiferromagnetic supercell of 88 atoms that repeats every 9.9 Å, and all atoms were relaxed in the fixed cell.", "Only the neutral defect was calculated, though in a crystal with a gap a charged one may cost less.", "The remaining notes are on the crystal's structure and ground state.", "A real form can lie above another if it is made at high pressure or temperature. DFT can also misrank two forms, as r²SCAN puts rutile above anatase, and hcp Co above bcc.", "The gap in r²SCAN+U may be too narrow, but a U on Mo or W can also open a gap in a crystal that is really a metal.", "r²SCAN+U can choose the wrong magnetic order, or give one to a crystal that really has none."], "caution": "Some of these results are doubtful; see the notes after them.", "structure": {"cell": {"a": 6.041, "b": 12.414, "c": 3.929}, "sites": [["La", "4g", 0.3973, 0.3445, 0], ["Mo", "4g", 0.311, 0.0534, 0], ["O", "2a", 0, 0, 0], ["O", "4g", 0.1459, 0.201, 0], ["O", "4g", 0.2295, 0.5438, 0], ["O", "4g", 0.3882, 0.884, 0]], "relaxed_in": "r²SCAN+U (U = 2.7 eV on Mo)", "starting_structure": "a measured one from the Crystallography Open Database"}, "values": {"energy_to_exchange_two_nearby_atoms_eV": 3.69}, "ground_state": {"method": "r²SCAN+U", "program": "dft", "energy_above_hull_meV_per_atom": 67, "magnetic_order": "antiferromagnetic"}, "notes_on_the_results": {"notes": ["The cheapest pair is La–Mo (3.42 Å), whose exchange takes 3.69 eV.", "The mean distance to the atoms that were nearest to each site goes from 2.47 to 2.17 Å with Mo on La's site (3 O, which end at 2.05 to 2.25 Å) and from 2.03 to 2.37 Å with La on Mo's site (6 O, which end at 2.29 to 2.52 Å). The distances that shorten by 0.4 Å or more, to under 3.6 Å, are 1 Mo–O from 2.66 to 2.23 Å, 1 La–O from 4.03 to 3.34 Å, 1 La–O from 4.40 to 3.43 Å, 1 La–O from 4.15 to 3.51 Å, 1 Mo–O from 4.20 to 3.12 Å, 1 Mo–O from 4.40 to 3.46 Å and 12 more, which may include new bonds. Besides, 4 O move by 0.6 to 1.0 Å.", "The exchanged atoms' moments: Mo +1.7 μB, against −0.9 on its own site. Each is counted in a sphere whose size follows the atom's shortest bond, so part of a change can come from that. It has a net moment of 4.00 μB. The crystal's gap in r²SCAN+U is 1.20 eV, and the swap leaves no level deep in it, and no free electrons or holes.", "With a U, electrons can settle in several states. Those beside the swap weren't fully searched, and no start moved an electron between atoms, so a lower state may have been missed.", "A learned potential (PET-OMat) gave DFT its first guesses, and found no other low minimum by pushing the atoms around this pair, leaving aside any in which it goes back. Also relaxed: La–Mo (3.65 Å), 0.37 eV higher; La–Mo (3.49 Å), 0.38 eV higher.", "The remaining notes are on the crystal's structure and ground state.", "The crystal lies 67 meV per atom above another structure of this formula, one built by analogy with a form of Sm₂Mo₂O₇, in space group I4_1/a.", "A U works against bonds between atoms of Mo or W, and favours moments in their place: in our tests with r²SCAN, it removed the pairs of MoO₂'s measured structure, and took the real La₂Mo₂O₇ from 9 to 67 meV per atom above the hull. This crystal has such bonds, so its energy above the hull is probably too high. Here such atoms have moments and lie near enough to bond, so those moments, the structure and any gap may be false."]}, "run_times": {"this_property": ["The learned potential PET-OMat, relaxations of a supercell with an antisite pair (88 atoms, 3 defect positions): 2.1 min on 16 vCPUs (AMD EPYC).", "r²SCAN+U relaxation in a fixed cell, 6 runs (88 atoms, 8 k-points, spin-polarised): from 3.4 min (6 steps) to 9.3 min (12 steps) on 16 vCPUs (AMD EPYC), summing to 35 min.", "r²SCAN+U single point, 7 runs (spin-polarised): from 28 s (44 atoms, 16 k-points) to 2.5 min (88 atoms, 16 k-points) on 16 vCPUs (AMD EPYC), summing to 12 min.", "Together these used 13 vCPU-hours.", "Its runs, timed or not, include those on the perfect crystal."]}}